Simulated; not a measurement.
{"formula": "Ca5Pt2Au", "space_group": "I4/mcm", "property": "Bader charges", "method": {"name": "r²SCAN, with Bader's analysis of the density", "program": "our DFT code", "known_error": "In our tests on over 100 crystals, our DFT code's and VASP's mean charges of an element differed by 0.01 e in the median, and by about 0.3 e at most, in perchlorates, where our DFT code's match a calculation with all the electrons."}, "notes": ["A Bader charge is not an oxidation state: in a salt it's usually smaller, and in an alloy it also counts how the atoms share the space.", "Our own script averages the atoms' charges, and gives any maximum of the density on a bond between two like atoms of a non-metal or metalloid to those atoms.", "Electrons between the atoms, as in an electride, count as an atom's unless the density has a maximum there.", "The values leave out spin–orbit coupling."], "structure": {"cell": {"a": 7.673, "c": 14.276}, "sites": [["Ca", "4c", 0, 0, 0], ["Ca", "16l", 0.1709, 0.6709, 0.1375], ["Pt", "8h", 0.3729, 0.8729, 0], ["Au", "4a", 0, 0, 0.25]], "relaxed_in": "r²SCAN", "starting_structure": "a calculated one from the Alexandria database"}, "values": {"mean_charges_e": {"Ca": 1.29, "Pt": -2.01, "Au": -2.4}, "mean_basin_volumes_Å3": {"Ca": 16.2, "Pt": 37.5, "Au": 53.7}, "electrons_outside_the_atoms_per_formula_unit": 0.03}, "ground_state": {"method": "r²SCAN", "program": "our DFT code", "energy_above_hull_meV_per_atom": 0, "magnetic_order": "none"}, "notes_on_the_results": {"notes": ["The density has maxima away from the nuclei, whose 0.03 electrons per formula unit belong to no atom."]}, "run_times": {"this_property": ["Our DFT code, r²SCAN single point with Bader charges (16 atoms, 245 k-points): 13 s on 16 vCPUs (AMD EPYC)."]}}